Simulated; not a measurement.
{"formula": "NdMgSn", "space_group": "I4/mmm", "property": "plasma frequency and Fermi velocity", "method": {"name": "r²SCAN", "program": "Our DFT code and BoltzTraP2 26.3.1", "known_error": "In our tests on 28 metals, its plasma frequencies missed the measured ones by 13% in the median and were mostly too high, most of all in the magnets Fe and FeSn, at 1.7 and 2.6 times the measured."}, "notes": ["BoltzTraP2 interpolated the bands from 840 irreducible k-points. The sums over the Fermi surface are at 300 K, without spin–orbit coupling. The plasma frequency is Drude's, unscreened. All electrons are taken to have one mean free path λ, which isn't calculated. Correlations that make electrons heavier are left out.", "The remaining notes are on the crystal's structure and ground state.", "Nd is calculated as trivalent, with its 4f electrons held in the core, so their moment and levels are left out. Its PAW file is pslibrary's, regenerated with an added f projector that was set by agreement with VASP.", "The ground state's values with spin–orbit coupling are our DFT code's without it, plus the changes that VASP finds in r²SCAN, since our DFT code can't add it with our PAW files that hold 4f electrons in the core."], "caution": "The crystal's structure or ground state is in some doubt; see the notes after the results.", "structure": {"cell": {"a": 4.501, "c": 16.217}, "sites": [["Nd", "4e", 0, 0, 0.1649], ["Mg", "4c", 0, 0.5, 0], ["Sn", "4e", 0, 0, 0.3669]], "relaxed_in": "r²SCAN", "starting_structure": "a calculated one from the Materials Project"}, "values": {"plasma_frequency_eV": 2.85, "rms_fermi_velocity_1e5_m_per_s": 4.58, "resistivity_times_mean_free_path_1e-16_ohm_m2": 29.3, "lowest_plasma_frequency_eV": 2.06, "highest_plasma_frequency_eV": 3.17, "resistivity_times_mean_free_path_along_best_axis_1e-16_ohm_m2": 24.5, "resistivity_times_mean_free_path_along_worst_axis_1e-16_ohm_m2": 48.0}, "ground_state": {"method": "r²SCAN", "program": "our DFT code", "energy_above_hull_meV_per_atom": 0, "magnetic_order_without_4f_moments": "none"}, "notes_on_the_results": {"notes": ["The plasma frequency is 3.17 eV in the ab plane and 2.06 along c, with a root mean square of 2.85. On their own k-mesh, these sums have 0.41 states per eV and atom at the Fermi level.", "The resistivity times λ is 24.5 × 10⁻¹⁶ Ω m² in the ab plane and 48.0 along c, with a harmonic mean of 29.3.", "The remaining notes are on the crystal's structure and ground state.", "Learned potentials relaxed some other structures of this formula and put them higher, and DFT didn't calculate them, so one may still be lower."]}, "run_times": {"this_property": ["Our DFT code, r²SCAN single point with band energies, 2 runs (6 atoms, 288 k-points): 12 s (bands at 48 k-points) and 17 s (bands at 157 k-points) on 4 vCPUs (AMD EPYC).", "Our DFT code, r²SCAN single point with band energies, 5 runs (6 atoms, 288 k-points): from 6 s (bands at 278 k-points) to 18 s (bands at 320 k-points) on 16 vCPUs (AMD EPYC), summing to 57 s.", "BoltzTraP2, band interpolation and Boltzmann transport, 4 runs (6 atoms, 6 bands): from 3 s (48 irreducible k-points) to 10 s (840 irreducible k-points) on 4 vCPUs (AMD EPYC), summing to 20 s.", "Together these used 18 vCPU-minutes."]}}